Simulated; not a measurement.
{"subject": "Diffusion of one Mn adatom at a B step (with a triangular microfacet) of Re(0001)", "series": ["Adatoms at a B step (with a triangular microfacet) of Re(0001), in which the adatom changes", "Mn adatoms at a B step (with a triangular microfacet) of metals' close-packed faces, in which the substrate's metal changes"], "substrate": "The cell has Re₁₀₈ and one adatom, in 8.25 × 19.58 Å at 90°, and is 25.1 Å high. It was cut from the hcp crystal (a = 2.752 Å in r²SCAN+rVV10, and r²SCAN+rVV10's c/a of 1.618), with close-packed rows along x, and its lowest 54 atoms are held. The slab is the vicinal (1 0 -1 8) face, whose straight steps have no kinks and lie only four or five rows apart. The clean slab was relaxed in each semilocal method, also from one random shake, which found nothing lower by over 0.02 eV. No other reconstruction was tried, whatever the real face does.", "method": {"r²SCAN+rVV10": "Plane-wave PAW in the DFT code, with a cutoff of 510 eV (the middle of a smooth one), 4 × 2 k-points shifted off Γ, Gaussian smearing of 0.15 eV extrapolated to zero, and a dipole correction. Spin is collinear, with a free moment. Each site and saddle is converged to 0.03 eV/Å on DFT's own forces, and each saddle's DFT curvature along its path is negative or nearly zero, unless a doubt says otherwise. Forces had an SCF tolerance of 1e-6 eV an atom, which is looser than the default. Each energy had the default, and the program's search for lower electronic states.", "PBEsol": "Converged in the same way at its own lattice constant (-0.0%), with a cutoff of 420 eV. Its points began at r²SCAN+rVV10's, and it had no search of its own for other sites or paths.", "RPBE": "Converged in the same way at its own lattice constant (+1.2%), with a cutoff of 420 eV. Its points began at r²SCAN+rVV10's, and it had no search of its own for other sites or paths.", "search": "The learned potential PET-OMat-S v1.0.0, corrected to this case's 91 r²SCAN+rVV10 points, proposed the structures. From 17 unlike places it found 5 sites and traced 4 paths between sites, and 2 exchanges with one surface atom, of which DFT followed the lowest if it came within about 0.6 eV of the hops. Every energy here is DFT's, but which sites a saddle joins, and the stability of each point in other directions, rest on that corrected potential. An exchange that DFT didn't follow can still end far below the adatom's lowest site.", "left_out": "The energies have no zero-point or thermal part, and no spin–orbit coupling. The cell is neutral, and the surface has no defects but those named."}, "known_errors": ["Against 5 measured barriers along steps, r²SCAN+rVV10's median error is 35% (0.27 eV), and against 10 measured Ehrlich–Schwoebel barriers it is 0.15 eV (120% of their mean size), with 0.68 eV the worst. PBEsol's are 39% and 136%, and RPBE's 30% and 98%. Always guessing the median measured value would err by 18% and 0.05 eV (44%), so both miss our marks. It was noticed afterwards that one measured descent probably counts from a trap at the step's brink. Counted so, r²SCAN+rVV10's median error falls to 0.10 eV (85%), which still misses. Real steps have kinks, at which descent can be easier. On flat faces, mostly of metals, r²SCAN+rVV10's barriers have a median error of 26% against 87 measurements, which misses our mark of 20%.", "Against 26 measured adsorption energies of metal atoms, nearly all on metals, r²SCAN+rVV10's median error is 26% (0.53 eV; always guessing the measured median gives 15%), and it binds too strongly in 21. That misses our mark of 10%.", "A harder search from other starts, begun on another potential, was made for 7 random cases of this sort (1 slower one had not ended, and may do worse). It changed none of 27 barriers by over 0.03 eV, and 1 more had a value in only one of the searches. Rearranged structures are only met by chance, and it met one over 0.1 eV below the usual search's lowest in none of those cases.", "In 4 random cases at steps, one more layer with a finer k-mesh and more vacuum changed barriers by a mean of 0.02 eV (4% of their mean size) and at most 0.05 eV, and adsorption energies by a mean of 0.01 eV (1% or less of their mean size) and at most 0.01 eV. It changed one case's Ehrlich–Schwoebel barriers by more, from +0.09 to -0.06 eV by a hop, and from -0.07 to -0.16 by exchange. Wider terraces weren't tried. "], "meanings": "An adsorption energy is from the clean slab and the free atom, and is negative where the atom binds. The terrace's hop runs along the step, between the first and second rows behind the edge's own. A barrier for descending counts from the lowest site at the brink, or from the terrace's if the brink has none. An Ehrlich–Schwoebel barrier is the descent's saddle less that of the terrace's hop. In an exchange the adatom takes the place of an atom of the edge, and pushes it out to the step's foot. Exchange on the terrace and along the foot isn't covered, though on some (100) faces it is the terrace's easier move.", "energies_eV": {"barrier for hopping on the terrace": {"r²SCAN+rVV10": 0.107, "PBEsol": 0.081, "RPBE": 0.086}, "barrier for hopping along the step's foot": {"r²SCAN+rVV10": 0.215, "PBEsol": 0.18, "RPBE": 0.187}, "barrier for descending by a hop": {"r²SCAN+rVV10": 0.429, "PBEsol": 0.436, "RPBE": 0.357}, "Ehrlich–Schwoebel barrier, by a hop": {"r²SCAN+rVV10": 0.55, "PBEsol": 0.556, "RPBE": 0.457}, "energy at the step's foot, from the terrace": {"PBEsol": -0.618, "RPBE": -0.4}, "adsorption energy at the step's foot": {"r²SCAN+rVV10": -3.783, "PBEsol": -4.287, "RPBE": -3.233}}, "agreement_between_methods": ["The barrier for hopping along the step's foot spans 0.035 eV among these 3 methods, or 18% of their mean size.", "The adsorption energy at the step's foot spans 1.054 eV among these 3 methods, or 28% of their mean size.", "They agree on the sign of each energy that more than one of them gives."], "rates_per_second": {"about": "At 25, 100, 250 and 400 °C, for crossing one copy of that saddle from the site that its barrier counts from, by transition-state theory with no tunnelling or recrossing. Every method takes r²SCAN+rVV10's prefactors, which treat the adatom alone, on a held slab, as a quantum harmonic oscillator. The prefactors haven't been checked against measurements, and an error of 0.1 eV in a barrier changes a rate 49-fold at 25 °C and 5.6-fold at 400 °C.", "hopping on the terrace": {"prefactor": "1.6e12, 1.6e12, 1.6e12, 1.6e12 (from vibrations of 2.0, 2.6 and 5.9 THz at the site, and 3.2 and 5.9 THz across the saddle)", "note": "The barrier is under 3 kT from 100 °C in PBEsol and RPBE, and from 250 °C in r²SCAN+rVV10. The motion is then no longer by separate hops, and the rate is only a scale.", "r²SCAN+rVV10": "2.5e10, 5.8e10, 1.5e11, 2.6e11", "PBEsol": "6.9e10, 1.3e11, 2.7e11, 4.0e11", "RPBE": "5.7e10, 1.1e11, 2.4e11, 3.7e11", "fastest_over_slowest": "2.8, 2.2, 1.8, 1.6"}, "hopping along the step's foot": {"prefactor": "1.3e12, 1.3e12, 1.3e12, 1.3e12 (from vibrations of 1.8, 3.7 and 4.9 THz at the site, and 4.8 and 5.2 THz across the saddle)", "r²SCAN+rVV10": "3.1e8, 1.7e9, 1.1e10, 3.3e10", "PBEsol": "1.2e9, 5.0e9, 2.5e10, 6.0e10", "RPBE": "9.2e8, 4.0e9, 2.1e10, 5.4e10", "fastest_over_slowest": "3.9, 3, 2.2, 1.8"}, "descending by a hop": {"prefactor": "1.3e12, 1.3e12, 1.3e12, 1.3e12 (from vibrations of 1.6, 2.5 and 5.6 THz at the site, and 3.3 and 5.2 THz across the saddle)", "r²SCAN+rVV10": "7.3e4, 2.1e6, 9.6e7, 8.0e8", "PBEsol": "5.6e4, 1.7e6, 8.2e7, 7.1e8", "RPBE": "1.2e6, 2.0e7, 4.8e8, 2.8e9", "fastest_over_slowest": "22, 12, 5.8, 3.9"}}, "sites_and_saddles_in_r²SCAN+rVV10": {"terrace site": {"nearest_neighbours_A": "2 Re at 2.60, 1 Re at 2.70", "distance_beyond_the_edge's_row_A": -3.0, "height_over_the_edge's_row_A": 2.17, "most_displaced_atom_of_the_slab": "Re, by 0.08 Å", "adatom's_Bader_charge_e": 0.51, "adatom's_Hirshfeld_moment_muB": 4.47, "cell's_moment_muB": 4.29, "change_in_the_work_function_eV": -0.41, "atoms_around_the_adatom_A": "Mn 0.00 0.00 0.00; Re 1.42 1.17 -1.84; Re -1.42 1.17 -1.84; Re 0.00 -1.17 -2.43; Re 0.00 3.38 -1.44; Re 2.74 -1.12 -2.45; Re -2.74 -1.12 -2.45"}, "saddle on the terrace": {"energy_over_the_terrace_site_eV": 0.107, "nearest_neighbours_A": "1 Re at 2.52, 1 Re at 2.55", "distance_beyond_the_edge's_row_A": -3.54, "height_over_the_edge's_row_A": 2.17, "most_displaced_atom_of_the_slab": "Re, by 0.09 Å", "adatom's_Bader_charge_e": 0.51, "adatom's_Hirshfeld_moment_muB": 4.45, "cell's_moment_muB": 4.21, "change_in_the_work_function_eV": -0.42, "adatom's_rough_share_of_the_motion_along_the_path": 0.97, "atoms_around_the_adatom_A": "Mn 0.00 0.00 0.00; Re 0.59 1.74 -1.72; Re -0.86 -0.65 -2.31; Re 1.91 -0.60 -2.29; Re -2.19 1.67 -1.73; Re 0.54 -2.91 -2.84; Re 3.31 1.69 -1.77"}, "site at the brink": {"energy_over_the_terrace_site_eV": 0.228, "nearest_neighbours_A": "1 Re at 2.57, 2 Re at 2.68", "distance_beyond_the_edge's_row_A": -0.79, "height_over_the_edge's_row_A": 2.13, "most_displaced_atom_of_the_slab": "Re, by 0.07 Å", "adatom's_Bader_charge_e": 0.45, "adatom's_Hirshfeld_moment_muB": 4.52, "cell's_moment_muB": 4.16, "change_in_the_work_function_eV": -0.35, "atoms_around_the_adatom_A": "Mn 0.00 0.00 0.00; Re 0.00 -1.07 -2.34; Re -1.44 1.26 -1.87; Re 1.44 1.26 -1.87; Re -2.74 -0.98 -2.34; Re 2.74 -0.98 -2.34"}, "saddle of the descent by a hop": {"energy_over_the_terrace_site_eV": 0.657, "nearest_neighbours_A": "2 Re at 2.56", "distance_beyond_the_edge's_row_A": 1.01, "height_over_the_edge's_row_A": 1.89, "most_displaced_atom_of_the_slab": "Re, by 0.08 Å", "adatom's_Bader_charge_e": 0.39, "adatom's_Hirshfeld_moment_muB": 4.54, "cell's_moment_muB": 3.76, "change_in_the_work_function_eV": -0.38, "adatom's_rough_share_of_the_motion_along_the_path": 0.99, "atoms_around_the_adatom_A": "Mn 0.00 0.00 0.00; Re -1.45 -0.56 -2.04; Re 1.45 -0.56 -2.04; Re 0.00 -2.78 -2.53; Re 0.00 0.84 -3.75; Re -4.13 -0.55 -2.05; Re -2.74 -2.80 -2.55; Re 2.74 -2.80 -2.55"}, "site at the step's foot": {"nearest_neighbours_A": "1 Re at 2.64, 1 Re at 2.71, 1 Re at 2.75, 1 Re at 2.79, 1 Re at 2.84", "distance_beyond_the_edge's_row_A": 2.39, "height_over_the_edge's_row_A": 0.07, "most_displaced_atom_of_the_slab": "Re, by 0.15 Å", "adatom's_Bader_charge_e": 0.55, "adatom's_Hirshfeld_moment_muB": 4.3, "cell's_moment_muB": 4.04, "change_in_the_work_function_eV": -0.13, "atoms_around_the_adatom_A": "Mn 0.00 0.00 0.00; Re -0.11 -0.92 -2.47; Re 1.31 -2.30 -0.59; Re 1.30 1.45 -1.95; Re -1.51 -2.27 -0.60; Re -1.49 1.43 -1.94; Re 2.63 -0.92 -2.27; Re -2.85 -0.92 -2.29; Re -0.10 3.73 -1.44"}, "saddle along the step's foot": {"energy_over_the_terrace_site_eV": -0.217, "nearest_neighbours_A": "1 Re at 2.49, 1 Re at 2.53, 2 Re at 2.88", "distance_beyond_the_edge's_row_A": 2.38, "height_over_the_edge's_row_A": 0.13, "most_displaced_atom_of_the_slab": "Re, by 0.13 Å", "adatom's_Bader_charge_e": 0.57, "adatom's_Hirshfeld_moment_muB": 4.17, "cell's_moment_muB": 3.46, "change_in_the_work_function_eV": -0.16, "adatom's_rough_share_of_the_motion_along_the_path": 0.93, "atoms_around_the_adatom_A": "Mn 0.00 0.00 0.00; Re 0.00 -2.41 -0.61; Re 0.00 1.51 -2.03; Re 1.37 -0.90 -2.37; Re -1.37 -0.90 -2.37; Re -2.75 -2.28 -0.66; Re 2.75 -2.29 -0.66; Re -2.74 1.45 -2.04; Re 2.74 1.45 -2.04"}}, "clean_surface": {"work_function_eV": {"r²SCAN+rVV10": 4.77, "PBEsol": 4.76, "RPBE": 4.51}}, "free_atom": {"moment_muB": {"r²SCAN+rVV10": 5.0, "PBEsol": 5.0, "RPBE": 5.0}}, "run_times": ["r²SCAN+rVV10 relaxation of a bulk metal in the DFT code (2 atoms): 15 s on 8 vCPUs (AMD EPYC).", "r²SCAN+rVV10 relaxation of a clean slab (108 atoms): 2,513 s on 16 vCPUs (AMD EPYC 9755).", "search for sites and paths on the learned potential PET-OMat-S v1.0.0 (109 atoms): 328 s on 8 vCPUs (AMD EPYC).", "r²SCAN+rVV10 single points that steer the search in the DFT code, 7 runs (109 atoms): 18 to 31 s each on one H100.", "search for sites and paths on the learned potential PET-OMat-S v1.0.0, corrected to the DFT points so far, 6 runs (109 atoms): 306 to 427 s each on 8 vCPUs (AMD EPYC, Intel Xeon).", "r²SCAN+rVV10 points that settle a minimum, and its search for lower states, in the DFT code, 5 runs (109 atoms): 71 to 153 s each on one H100.", "r²SCAN+rVV10 points that settle a saddle, and its search for lower states, in the DFT code, 6 runs (109 atoms): 64 to 403 s each on one H100.", "r²SCAN+rVV10 single point of a clean slab, with the search for lower states, in the DFT code (108 atoms): 49 s on one H100.", "r²SCAN+rVV10 states of a free atom in the DFT code (1 atoms): 39 s on 8 vCPUs (AMD EPYC).", "r²SCAN+rVV10 single points for the adatom's vibrations in the DFT code, 6 runs (109 atoms): 62 to 83 s each on one H100.", "PBEsol relaxation of a bulk metal in the DFT code (2 atoms): 9 s on 8 vCPUs (AMD EPYC).", "PBEsol relaxation of a clean slab, 2 runs (108 atoms): 116 to 790 s each on 16 vCPUs (AMD EPYC, AMD EPYC 9755).", "PBEsol single point of a clean slab, with the search for lower states, in the DFT code (108 atoms): 512 s on 16 vCPUs (AMD EPYC).", "PBEsol states of a free atom in the DFT code (1 atoms): 10 s on 8 vCPUs (AMD EPYC).", "PBEsol points that settle a saddle, and its search for lower states, in the DFT code, 3 runs (109 atoms): 60 to 193 s each on one H100.", "PBEsol points that settle a minimum, and its search for lower states, in the DFT code, 3 runs (109 atoms): 44 to 53 s each on one H100.", "RPBE relaxation of a bulk metal in the DFT code (2 atoms): 8 s on 8 vCPUs (AMD EPYC).", "RPBE relaxation of a clean slab, 2 runs (108 atoms): 121 to 845 s each on 16 vCPUs (AMD EPYC, AMD EPYC 9755).", "RPBE single point of a clean slab, with the search for lower states, in the DFT code (108 atoms): 647 s on 16 vCPUs (AMD EPYC).", "RPBE states of a free atom in the DFT code (1 atoms): 13 s on 8 vCPUs (AMD EPYC).", "RPBE points that settle a saddle, and its search for lower states, in the DFT code, 3 runs (109 atoms): 50 to 199 s each on one H100.", "RPBE points that settle a minimum, and its search for lower states, in the DFT code, 3 runs (109 atoms): 38 to 85 s each on one H100."]}